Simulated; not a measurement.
{"formula": "Cs3BiF8", "space_group": "P6_3mc", "property": "electric field gradients and quadrupole couplings", "method": {"name": "r²SCAN", "program": "dft", "known_error": "In our tests on 74 crystals, 83 quadrupole couplings of various elements lay typically 10% from the measured ones, and within 25% four times in five, though small ones can be far off."}, "notes": ["The gradients are for atoms at rest. Vzz is the tensor's principal value of largest size. A coupling is the size of eQVzz/h, for the isotope's tabulated quadrupole moment Q (Stone, IAEA, INDC(NDS)-0833, 2021, and for Bi arXiv:2503.19488). A site's number counts its element's sites in the structure's order. The gradients are calculated with harder PAW data than usual, which can change the gradients at elements other than Bi by about a tenth.", "Spin–orbit coupling is left out, which can move the gradients at and beside Bi. In our tests it moved some heavy elements' by next to nothing, and Bi's in Bi₂Se₃ by over half.", "The remaining notes are on the crystal's structure and ground state.", "The gap of a halide in r²SCAN is typically 25 to 35% too narrow, by our tests."], "structure": {"cell": {"a": 9.063, "c": 7.013}, "sites": [["Cs", "6c", 0.1572, 0.8428, 0], ["Bi", "2b", "1/3", "2/3", 0.4964], ["F", "2a", 0, 0, 0.2542], ["F", "2b", "1/3", "2/3", 0.7925], ["F", "6c", 0.2069, 0.7931, 0.5754], ["F", "6c", 0.4342, 0.5658, 0.3087]], "relaxed_in": "r²SCAN", "starting_structure": "a calculated one from the Alexandria database"}, "values": {"sites": {"Cs": {"Vzz_1e21_V_per_m2": -4.88, "asymmetry": 0.1, "isotope": "133Cs", "quadrupole_coupling_size_MHz": 0.405, "highest_NQR_line_MHz": 0.087}, "Bi": {"Vzz_1e21_V_per_m2": -5.21, "asymmetry": 0.0, "Vzz_axis": "along c (towards a neighbouring F)", "isotope": "209Bi", "quadrupole_coupling_size_MHz": 53.2, "highest_NQR_line_MHz": 8.86}, "F1": {"Vzz_1e21_V_per_m2": -0.73, "asymmetry": 0.0}, "F2": {"Vzz_1e21_V_per_m2": 16.7, "asymmetry": 0.0}, "F3": {"Vzz_1e21_V_per_m2": 15.6, "asymmetry": 0.15}, "F4": {"Vzz_1e21_V_per_m2": 15.8, "asymmetry": 0.06}}}, "ground_state": {"method": "r²SCAN", "program": "dft", "energy_above_hull_meV_per_atom": 0, "magnetic_order": "none"}, "notes_on_the_results": {"notes": ["By Löwdin's projections, Bi's p orbital along the axis of Vzz holds 0.47 electrons, and the two across it 0.46 each on average. These counts move charge from anions to cations, so they compare only between sites with like neighbours, and to about 0.03 electron. In our tests an imbalance of under 0.2 electron followed the gradient poorly."]}, "run_times": {"this_property": ["r²SCAN single point with electric field gradients (24 atoms, 96 k-points, 800 eV cutoff): 80 s on 4 vCPUs (AMD EPYC).", "r²SCAN single point (24 atoms, 96 k-points): 42 s on 4 vCPUs (AMD EPYC).", "Together these used 8.1 vCPU-minutes."]}}